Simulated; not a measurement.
{"formula": "SnF2", "space_group": "P2_12_12_1", "property": "effective masses", "method": {"name": "r²SCAN without spin–orbit coupling or phonons, as the bare bands' conductivity masses, averaged over each edge's carriers at 300 K", "program": "The DFT code and BoltzTraP2 26.3.1", "known_error": "In our tests against HSE06 with spin–orbit coupling, r²SCAN's mean masses were 8% off for the electrons of 12 semiconductors and 13% off for the holes of nine, which were mostly too light."}, "notes": ["A carrier's mass is the harmonic mean over directions.", "The distance to the next band is the least at one k-point, among the states within 0.1 eV of the edge.", "Coordinates of k are in the reciprocal axes of the conventional cell.", "The remaining notes are on the crystal's structure and ground state.", "The gap of a halide in r²SCAN is typically 25 to 35% too narrow, by our tests."], "values": {"electron_mass_mₑ": 0.73, "electron_masses_by_direction_mₑ": {"along b": 0.65, "along c": 0.76, "along a": 0.79}, "electron_density_of_states_mass_mₑ": 1.4, "effective_density_of_conduction_states_at_300_K_per_cm3": 4.3e+19, "conduction_bottom_at": "zone-boundary point k = (0.5, 0.5, 0)", "distance_to_the_next_conduction_band_eV": 0.0, "hole_mass_mₑ": 1.6, "hole_masses_by_direction_mₑ": {"along c": 1.4, "along b": 1.6, "along a": 1.8}, "hole_density_of_states_mass_mₑ": 1.5, "effective_density_of_valence_states_at_300_K_per_cm3": 4.7e+19, "valence_top_at": "Γ", "distance_to_the_next_valence_band_eV": 0.64}, "structure": {"cell": {"a": 4.939, "b": 5.167, "c": 8.584}, "sites": [["Sn", "4a", 0.2445, -0.0006, 0.3773], ["F", "4a", 0.0441, 0.6249, 0.4698], ["F", "4a", 0.1036, 0.2633, 0.7159]], "relaxed_in": "r²SCAN", "starting_structure": "a calculated one from the Materials Project"}, "ground_state": {"method": "r²SCAN", "program": "dft", "energy_above_hull_meV_per_atom": 0, "magnetic_order": "none"}, "notes_on_the_results": {"notes": ["Two bands meet at the conduction bottom."]}, "run_times": {"this_property": ["r²SCAN single point with band energies (12 atoms, 48 k-points, bands at 52 k-points): 25 s on 4 vCPUs (Intel Xeon).", "r²SCAN single point with band energies, 5 runs (12 atoms, 48 k-points): from 20 s to 38 s (both of those: bands at 320 k-points) on 16 vCPUs (AMD EPYC), summing to 2.6 min.", "BoltzTraP2, band interpolation and Boltzmann transport (12 atoms, 4 bands, 767 irreducible k-points): 25 s on 4 vCPUs (Intel Xeon).", "Together these used 45 vCPU-minutes."]}}